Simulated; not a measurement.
{"what": "Modifying a surface, as before an etch: OH replaced by F, on hydroxylated anatase TiO₂(001), with 4.7 terminal OH per nm²", "coverage": "1 exchange in the cell, which is 0.8 per nm², or 1/9 for each (1×1) cell of the unreconstructed face", "series": "The coverage changes, through 1, 2, 4 and 6 in the cell.", "method": "Plane-wave PAW DFT in our DFT code, with a smooth cutoff centred on 570 eV, a Γ-centred 2×2 mesh, a dipole correction, and Gaussian smearing of 0.02 eV, extrapolated to zero. Slabs and gases were relaxed in r²SCAN+rVV10. RPBE, rev-vdW-DF2 and HSE06 are single points on the r²SCAN+rVV10 structures and lattice, and of those only rev-vdW-DF2 has dispersion. The cell keeps the untreated lattice, so a modified layer can be strained. Energies have no zero-point, thermal or spin–orbit terms, and none is a barrier. Each slab's energy had a search for lower electronic states, spin-polarised ones included (a lighter one in HSE06). Each gas is the lowest of a few shapes, in each functional's own lowest spin, which needn't be the measured ground state.", "starting_surface": "Ti₃₆H₁₂O₇₈, over 128.3 Å². The slab was cut from the bulk crystal, with 4 trilayers, of which the lowest 2 are held. Split water has opened every third row of its Ti–O–Ti bridges, at places that were sought with the learned potential PET-MAD and ranked in r²SCAN+rVV10. Its back has the same ending, which is held too. The spacing of the opened rows is this cell's, and the slab leaves out the real clean face's reconstruction. One OH in six gives no hydrogen bond.", "search": "Basin hopping with short anneals, on the learned potentials PET-MAD-XS and PET-MAD-S (1.6), which have no spin, tried 4,274 structures, with the added atoms on the surface, in its bonds and beneath it. The lowest structures with other added elements were also tried here, first on a learned potential. The surface's own atoms could move, but none was added or lost beyond the exchange, which fixes only the net composition. A structure didn't count if a molecule had come off (but for a hydride that hydrogen bonds hold), if two like added atoms had bonded, if one lay among the held atoms, or if it stood over 6 Å above the starting top. DFT calculated 16 of them and relaxed 16, with PET-MAD-S choosing the optimiser's steps. The lowest in this cell needn't be the real surface's form, nor one that it can reach.", "known_errors": "This surface's values haven't been checked against measurements. On elemental metals, r²SCAN+rVV10 overbound 14 measured adatoms by a mean 12% of their bonds (0.41 eV), and RPBE erred by 5%. Against nine measured enthalpies of reactions among main-group gases, the bare electronic energies were off by a mean 2% (0.16 eV) in r²SCAN+rVV10, 8% in RPBE, 5% in rev-vdW-DF2 and 2% in HSE06. Against four of tungsten's fluorides, which also lack spin–orbit coupling, r²SCAN+rVV10 overbound by a mean 7% (0.9 eV). Removal energies haven't been checked against measurements, and aren't etch rates. They can jump by several eV between coverages, with how well the hole heals. Of about 1,600 whose remaining atoms another calculation also reached, a fifth were over 10% lower with the rest in its lowest known form. RPBE's removal energies can be far below the others'. In one test each on Si, TiN and HfO₂, relaxing the slabs in RPBE at its own volume raised them by 1, 5 and 19% (up to 0.65 eV), which closed under a fifth of that difference. A second search, twice as hard and from another seed, ended over 0.05 eV a cell above or below the first in 3 of 78 plain overlayers, and in 33 of 76 rebuilt layers. Those 33 differed by a median 3% of the mean reaction energy (0.04 eV), and four by over 10%. On the same structures and one k-point, VASP differed from our DFT code by a mean 0.7% in both 173 reaction energies (0.01 eV) and 100 removal energies (0.03 eV).", "lowest_structure_in_r²SCAN+rVV10": "The added atoms lie on the surface, and break none of its back bonds.", "reaction_energies_eV (negative is downhill)": [{"reaction": "OH(surface) + HF(g) → F(surface) + H₂O(g)", "mean_from_the_starting_surface": {"r²SCAN+rVV10": -0.47, "RPBE": -0.53, "rev-vdW-DF2": -0.43, "HSE06": -0.48}, "methods_on_its_sign": "they agree"}, {"reaction": "OH(surface) + 1/2 F₂(g) → F(surface) + 1/2 O₂(g) + 1/2 H₂(g)", "mean_from_the_starting_surface": {"r²SCAN+rVV10": -0.79, "RPBE": -0.87, "rev-vdW-DF2": -0.72, "HSE06": -0.77}, "methods_on_its_sign": "they agree"}], "the_modified_layer": {"about": "All in r²SCAN+rVV10, as means over each group. For the surface's own atoms, two numbers are the values before and after the modification. Bonds are judged by distance. A back bond joins two of the starting surface's atoms, other than H and terminal groups, and counts as broken once it's 25% longer or another atom has gone into it. ICOHP (more negative for a stronger covalent bond, and not a bond energy) and the bond order ICOBI come from our DFT code's own, still provisional projection, and compare only between bonds of the same elements. Bader's charges are left out where their basins are in doubt. Löwdin's depend on the projection, and show only trends.", "added_atoms": [{"atoms": "1 F, bonded to 1 Ti", "height_over_those_Å": 1.48, "Bader_charge_e": -0.67, "Löwdin_charge_e": -0.44, "F–Ti": {"length_Å": 1.805, "ICOHP_eV": -5.42, "ICOBI": 0.75}}], "lowest_and_highest_added_atom_over_the_starting_top_Å": [-0.8, -0.8], "mean_distance_to_the_nearest_like_added_atom_Å": {"F": 11.33}, "the_surface's_atoms": [{"atoms": "1 Ti, bonded to 1 F of the added atoms", "rise_Å": 0.02, "Bader_charge_e": [2.32, 2.35], "change_of_Löwdin_charge_e": 0.03, "back_bonds_an_atom": {"before": 4.0, "kept": 4.0}, "kept_back_bonds": {"to": "O", "length_Å": [1.918, 1.912], "ICOHP_eV": [-4.66, -4.76], "ICOBI": [0.71, 0.741]}}], "broken_back_bonds_in_the_cell": 0}, "levels_eV": {"about": "The edges are the highest filled and lowest empty levels on the mesh, from the vacuum over the top face. The whole slab's are often states of its untreated back. They are a thin slab's, which may be surface states, and aren't the bulk's ionisation energy or electron affinity.", "edges": {"r²SCAN+rVV10": {"before": {"whole_slab": [-7.97, -5.15]}, "after": {"whole_slab": [-8.31, -5.46]}}, "HSE06": {"before": {"whole_slab": [-8.77, -4.8]}, "after": {"whole_slab": [-9.1, -5.12]}}}, "rise_of_the_vacuum_level_over_the_held_atoms'_potential": {"r²SCAN+rVV10": 0.32, "RPBE": 0.3, "rev-vdW-DF2": 0.31, "HSE06": 0.32}}, "other_structures": {"others_that_r²SCAN+rVV10_relaxed_to_within_0.01_to_0.2_eV_a_cell": 9, "some_with_other_sites_or_bonds (which needn't be the next lowest)": [{"r²SCAN+rVV10_energy_above_this_one_eV_a_cell": 0.06, "added_atoms": "1 F bonded to 1 Ti. Broken bonds of the surface's own: 1."}]}, "structure": {"about": "Relaxed in r²SCAN+rVV10, in Cartesian Å, and without its 90 deepest atoms.", "cell": [[11.325, 0.0, 0.0], [0.0, 11.325, 0.0], [0.0, 0.0, 31.0]], "added": ["F 3.73 5.00 12.99"], "others": ["H 10.05 5.01 13.24", "H 6.27 2.50 13.17", "H 3.82 3.37 13.08", "H 11.32 3.44 13.05", "H 7.63 4.03 13.00", "O 0.06 2.45 12.96", "O 7.83 5.01 12.95", "O 10.98 4.99 12.94", "O 4.01 2.43 12.91", "O 7.20 2.52 12.87", "O 7.51 7.75 12.15", "O 3.76 11.01 12.14", "O 11.30 11.03 12.13", "O 7.58 11.03 12.13", "O 0.04 7.75 12.12", "O 3.76 7.70 12.06", "Ti 0.01 1.42 11.55", "Ti 7.56 6.05 11.54", "Ti 3.77 6.03 11.51", "Ti 11.32 6.07 11.50", "Ti 3.78 1.37 11.50", "Ti 7.55 1.37 11.47", "Ti 7.55 9.38 11.35", "Ti 11.32 9.41 11.35", "Ti 3.77 9.40 11.33", "O 5.65 5.75 11.12", "O 1.87 5.72 11.11", "O 9.41 1.68 11.08", "O 1.91 1.59 11.05", "O 9.45 6.00 11.00", "O 1.88 9.39 10.98", "O 5.66 9.40 10.98", "O 9.43 9.36 10.98", "O 5.67 1.42 10.98"]}, "run_times": ["r²SCAN+rVV10 relaxation of the starting surface in our DFT code, with other functionals' single points (126 atoms): 705 s on 16 vCPUs (AMD EPYC).", "r²SCAN+rVV10 relaxations of a gas in our DFT code, with other functionals' single points, 5 runs (2 to 3 atoms): 29 to 1,851 s each on 8 vCPUs (AMD EPYC).", "r²SCAN+rVV10 relaxations with the treatment undone, in our DFT code (126 atoms): 1,067 s on 16 vCPUs (AMD EPYC).", "HSE06 single points in our DFT code, from r²SCAN+rVV10's states (126 atoms): 58 s on one H100.", "basin hopping on the learned potentials PET-MAD-XS and PET-MAD-S (1.6), 2 runs (125 atoms): 1,982 to 2,060 s each on 16 vCPUs (AMD EPYC).", "r²SCAN+rVV10 relaxations of a coverage's candidates in our DFT code, with other functionals' single points (125 atoms): 3,289 s on 16 vCPUs (AMD EPYC).", "relaxations with a learned potential, and not DFT (125 atoms): 3 s on one shared H100.", "a look for atoms to remove, on the learned potential PET-MAD-S (1.6): 2 s on 16 vCPUs (Intel Xeon).", "HSE06 single points in our DFT code, from r²SCAN+rVV10's states (125 atoms): 49 s on one H200."]}